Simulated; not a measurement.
{"formula": "Pb2Fe(CN)6", "space_group": "P-3", "property": "one free layer's structure and bands, and the energy to peel it off the crystal", "method": {"name": "r²SCAN+rVV10, with HSE06 for the gap that is marked so", "program": "dft", "known_error": "In our tests its exfoliation energies lay within the wide scatter of measurements for three crystals and 35% under the one measurement for a fourth, the gaps of 11 monolayers were on average a fifth narrower than tunnelling spectra give on a substrate (which itself narrows them), and the ionisation energies of three dichalcogenides were within 0.15 eV of the usual values on a substrate, so that with the narrow gaps their affinities came out 0.4 to 0.6 eV too large, while wide-gap BN's ionisation energy was 1.5 eV too small. Those tests were all without HSE06."}, "notes": ["Energies are for each Å² that the layer has in the crystal.", "The layer's other figures leave out spin–orbit coupling.", "The layer was relaxed with about 14 Å of vacuum between its images, keeping its symmetry, and wasn't tested for distortions or unstable vibrations. Its cell is converged to about 0.3% by its stress, with any steps made between relaxations in fixed cells.", "The space group and the ground state are the bulk crystal's, as are the sizes of the errors in the later notes, though their warnings about the method hold for the layer too.", "The remaining notes are on the crystal's structure and ground state.", "The gap in r²SCAN+rVV10 is typically 20 to 30% too narrow, by our tests.", "With spin–orbit coupling a gap in r²SCAN+rVV10 is usually too narrow, so it needn't be nearer the real one than the gap without."], "caution": "Some of these results are doubtful; see the notes after them.", "structure": {"free_layer": {"layer_group_in_its_standard_setting": "p-3", "cell": {"a": 7.516, "b": 7.516, "gamma": 120.0}, "columns": ["element", "x", "y", "height_Å"], "atoms": [["Pb", 0.6667, 0.3333, -3.035], ["Pb", 0.3333, 0.6667, 3.035], ["Fe", 0.0, 0.0, 0.0], ["C", 0.2351, 0.12, -1.071], ["C", 0.88, 0.1152, -1.071], ["C", 0.8848, 0.7649, -1.071], ["C", 0.1152, 0.2351, 1.071], ["C", 0.12, 0.8848, 1.071], ["C", 0.7649, 0.88, 1.071], ["N", 0.3832, 0.1957, -1.729], ["N", 0.8043, 0.1875, -1.729], ["N", 0.8125, 0.6168, -1.729], ["N", 0.1875, 0.3832, 1.729], ["N", 0.1957, 0.8125, 1.729], ["N", 0.6168, 0.8043, 1.729]], "relaxed_in": "r²SCAN+rVV10"}, "bulk_crystal": {"cell": {"a": 7.121, "c": 5.27}, "sites": [["Pb", "2d", "1/3", "2/3", 0.3899], ["Fe", "1a", 0, 0, 0], ["C", "6g", 0.06, 0.2423, 0.8037], ["N", "6g", 0.0912, 0.3983, 0.6937]], "relaxed_in": "r²SCAN+rVV10", "starting_structure": "a calculated one from the Materials Project"}}, "values": {"exfoliation_energy_meV_per_Å2": 47.8, "exfoliation_energy_meV_per_atom": 140, "exfoliation_energy_without_relaxing_the_layer_meV_per_Å2": 73.6, "layer_band_gap_eV": 3.91, "layer_gap_is_direct": true, "layer_valence_top_at": "M", "layer_conduction_bottom_at": "M", "layer_band_gap_hse06_eV": 4.72, "layer_band_gap_with_spin_orbit_eV": 3.44, "layer_ionisation_energy_eV": 4.75, "layer_electron_affinity_eV": 0.84, "layer_magnetic_order": "none", "layer_thickness_between_outermost_nuclei_Å": 6.07, "layer_strain_when_freed_percent": 5.5, "layer_spacing_in_the_crystal_Å": 5.27, "shortest_contact_between_layers_Å": 2.85}, "ground_state": {"method": "r²SCAN+rVV10", "program": "dft", "energy_above_hull_meV_per_atom": 207, "magnetic_order": "none"}, "notes_on_the_results": {"notes": ["The layer changes its shape when it's freed, with atoms moving by up to 0.8 Å.", "Where the edges lie is less sure than the gap, since other valleys may come close.", "In HSE06, by the DFT code, at the same positions and without spin–orbit coupling, the layer's gap is 4.72 eV, direct or nearly so. If this gap lies between the filled and the empty d levels of Fe, HSE06 may overstate it, since in pyrite it sets such levels over 1 eV farther apart than GW does (Zhang and Jiang, 2021, Front. Chem. 9, 747972). The crystal's gap in HSE06 is 4.75 eV.", "In the DFT code's r²SCAN+rVV10, the layer's gap is 3.44 eV with spin–orbit coupling and 3.91 eV without.", "The shortest contact between the crystal's layers is Pb–N, which may be partly a chemical bond, unlike those in the van der Waals crystals of our tests.", "The longer bonds between the layers would make the crystal count as three-dimensional if all were about 0.1 Å shorter, so calling it layered says little about how firmly the layers hold."]}, "run_times": {"this_property": ["r²SCAN+rVV10 single point, 4 runs (15 atoms): from 10 s (9 k-points, cell with vacuum) to 14 s (16 k-points, cell with vacuum) on 4 vCPUs (AMD EPYC), summing to 46 s.", "r²SCAN+rVV10 single point (15 atoms, 96 k-points): 6 s on 16 vCPUs (AMD EPYC).", "r²SCAN+rVV10 relaxation in a fixed cell, 7 runs (15 atoms, 16 k-points, cell with vacuum): from 9 s (5 steps) to 15 s (7 steps) on 16 vCPUs (AMD EPYC), summing to 85 s.", "r²SCAN+rVV10 single point with band energies, 4 runs (15 atoms, 9 k-points, cell with vacuum): from 13 s (bands at 40 k-points) to 17 s (bands at 39 k-points) on 16 vCPUs (AMD EPYC), summing to 57 s.", "HSE06 single point with band energies (15 atoms, 9 k-points, bands at 2 k-points, cell with vacuum): 18 s on 32 vCPUs (AMD EPYC).", "HSE06 single point with band energies (15 atoms, 36 k-points, bands at 4 k-points): 17 s on 16 vCPUs (AMD EPYC).", "r²SCAN+rVV10+SOC single point with band energies, 2 runs (15 atoms, 9 k-points, cell with vacuum): 16 s (bands at 10 k-points) and 16 s (with a search for the band edges over many further k-points) on 16 vCPUs (AMD EPYC).", "Together these used 65 vCPU-minutes."]}}